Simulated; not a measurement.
{"conductor": "TaSi2 (C40)", "space_group": "P6_222 (180)", "shape": "a free-standing (0001) film", "atoms_in_the_bare_cut's_repeat": "Ta6Si12", "nominal_thickness_nm_at_r²SCAN's_lattice": 1.31, "series": ["The (0001) films of TaSi2 (C40)", "Conductors' bare films of about 1.15 nm in thickness"], "about": "The ballistic conductance counts the channels that are open along the current, with the atoms at rest. It's the most that this perfect periodic structure could pass, with ideal contacts, and isn't a resistivity: a real line conducts far less once it's longer than a mean free path, and roughness can scatter its surface's states most.", "method": "Plane-wave PAW DFT in VASP, in r²SCAN, PBEsol, RPBE and PBEsol+SOC, at 450 eV, with the datasets Si and Ta_pv, about 15 Å of vacuum and no dipole correction. The structure is r²SCAN's, and in PBEsol and RPBE it's scaled evenly to that method's own bulk volume, without being relaxed again. PBEsol+SOC adds spin–orbit coupling to PBEsol's converged potential, without further self-consistency. The self-consistent run, which gives the work function, has a Gaussian smearing of 0.06 eV, and k-points that span 60 Å or more. In its fixed potential we took the bands and their slopes at 111 k-points in r²SCAN. Our own script then continued each level linearly across its cell of that mesh, found the chemical potential at 300 K, and averaged the number of open channels over the electrons' energies. The bulk's values are calculated likewise, along the same direction. The nominal thickness is that of a layer that holds the conductor's atoms at the bulk's mean volume for an atom. The excess energy is at 0 K, over as much of the bulk crystal as its atoms make. 1 fΩ m² is 10⁻¹⁵ Ω m², and one quantum is 77.5 µS.", "structure_found_by": "It's a flat cut through the crystal. It keeps r²SCAN's bulk lattice along its plane, in the shortest repeat. PBEsol relaxed all its atoms, both as cut and from a shaken start with no symmetry. The shaken one ended no lower, to within 7 meV, so r²SCAN then relaxed the other. Longer repeats and other packings weren't searched, so it needn't be the lowest form, and a real film might reconstruct or break up. r²SCAN's relaxation has 0.1 eV of smearing, and k-points that span 40 Å or more. With those it also tried a start with parallel moments and one with mixed signs. No moment of 0.1 μB stayed that lowers the cell by 3 meV, so the final runs start with no spin.", "tests": "Our sums gave free electrons' exact conductance within 1% in one, two and three dimensions, but they can miscount at a node or a small gap, usually upwards, unless the mesh there is very fine. Several metals' bulk conductances are within about 1% of those that a second code, our DFT code, gave by another method, and CoSi's and CuAl2's within 3%. A finer mesh moved most tested bulks' by at most about 1%. In seven films, of Cu, Ru, Mo, NiAl, MoP, CoSi and NbAs, a cutoff of 600 eV, 5 Å more vacuum, denser k-points or a finer mesh for the bands moved r²SCAN's conductance by at most 1.1%, its excess energy by 0.4% and its work function by 0.03 eV (0.7%). ", "lab_check": "The conductance hasn't been checked against measurements. The work functions missed our check, on 24 clean faces of ten elements, in films of 1.5 nm or more, against Derry, Kern and Worth's recommended values (as arXiv:1902.07811 quotes them). On average r²SCAN's were 0.28 eV (5.9%) off, PBEsol's 0.20 eV (4.2%) and RPBE's 0.41 eV (8.7%), mostly too low, where our mark was 5%. Their changes between faces were 38 to 43% off, against a mark of 35%, though about 89% had the right sign.", "results": {"r²SCAN": {"ballistic_conductance_along": {"[11-20]": {"in_quanta_of_2e2_over_h_per_nm_of_width": 8.99, "per_area_of_the_cross_section_per_fOhm_m2": 0.531, "the_bulk's_per_fOhm_m2": 0.373, "over_the_bulk's": 1.42, "quanta_with_the_chemical_potential_shifted_by_eV": {"-0.2": 10.2, "-0.1": 9.62, "+0.1": 9.35, "+0.2": 8.91}, "conductivity_over_the_bulk's_if_all_states_had_one_lifetime": 1.11}, "[10-10]": {"in_quanta_of_2e2_over_h_per_nm_of_width": 8.82, "per_area_of_the_cross_section_per_fOhm_m2": 0.521, "the_bulk's_per_fOhm_m2": 0.355, "over_the_bulk's": 1.47, "quanta_with_the_chemical_potential_shifted_by_eV": {"-0.2": 9.54, "-0.1": 9.07, "+0.1": 9.07, "+0.2": 8.77}, "conductivity_over_the_bulk's_if_all_states_had_one_lifetime": 1.06}}, "density_of_states_at_the_chemical_potential_per_eV_and_atom_of_the_conductor": 0.66, "the_bulk's_density_of_states": 0.301, "work_function_eV": 4.18, "excess_energy_eV_per_atom": 0.343, "excess_energy_per_nominal_surface_J_m2": 2.49}, "PBEsol": {"lengths_scaled_by": 0.9975, "ballistic_conductance_along": {"[11-20]": {"in_quanta_of_2e2_over_h_per_nm_of_width": 9.5, "per_area_of_the_cross_section_per_fOhm_m2": 0.563, "the_bulk's_per_fOhm_m2": 0.374, "over_the_bulk's": 1.51, "quanta_with_the_chemical_potential_shifted_by_eV": {"-0.2": 10.5, "-0.1": 9.7, "+0.1": 9.82, "+0.2": 9.31}, "conductivity_over_the_bulk's_if_all_states_had_one_lifetime": 1.19}, "[10-10]": {"in_quanta_of_2e2_over_h_per_nm_of_width": 9.29, "per_area_of_the_cross_section_per_fOhm_m2": 0.551, "the_bulk's_per_fOhm_m2": 0.359, "over_the_bulk's": 1.53, "quanta_with_the_chemical_potential_shifted_by_eV": {"-0.2": 9.77, "-0.1": 9.12, "+0.1": 9.56, "+0.2": 9.09}, "conductivity_over_the_bulk's_if_all_states_had_one_lifetime": 1.14}}, "density_of_states_at_the_chemical_potential_per_eV_and_atom_of_the_conductor": 0.7, "the_bulk's_density_of_states": 0.326, "work_function_eV": 4.26, "excess_energy_eV_per_atom": 0.356, "excess_energy_per_nominal_surface_J_m2": 2.61}, "RPBE": {"lengths_scaled_by": 1.0097, "ballistic_conductance_along": {"[11-20]": {"in_quanta_of_2e2_over_h_per_nm_of_width": 9.97, "per_area_of_the_cross_section_per_fOhm_m2": 0.583, "the_bulk's_per_fOhm_m2": 0.37, "over_the_bulk's": 1.58, "quanta_with_the_chemical_potential_shifted_by_eV": {"-0.2": 10.1, "-0.1": 9.91, "+0.1": 10.2, "+0.2": 9.63}, "conductivity_over_the_bulk's_if_all_states_had_one_lifetime": 1.25}, "[10-10]": {"in_quanta_of_2e2_over_h_per_nm_of_width": 9.64, "per_area_of_the_cross_section_per_fOhm_m2": 0.564, "the_bulk's_per_fOhm_m2": 0.353, "over_the_bulk's": 1.6, "quanta_with_the_chemical_potential_shifted_by_eV": {"-0.2": 9.45, "-0.1": 9.3, "+0.1": 9.65, "+0.2": 9.3}, "conductivity_over_the_bulk's_if_all_states_had_one_lifetime": 1.18}}, "density_of_states_at_the_chemical_potential_per_eV_and_atom_of_the_conductor": 0.765, "the_bulk's_density_of_states": 0.338, "work_function_eV": 4.11, "excess_energy_eV_per_atom": 0.307, "excess_energy_per_nominal_surface_J_m2": 2.19}, "PBEsol+SOC": {"lengths_scaled_by": 0.9975, "ballistic_conductance_along": {"[11-20]": {"in_quanta_of_2e2_over_h_per_nm_of_width": 8.41, "per_area_of_the_cross_section_per_fOhm_m2": 0.498, "the_bulk's_per_fOhm_m2": 0.372, "over_the_bulk's": 1.34, "quanta_with_the_chemical_potential_shifted_by_eV": {"-0.2": 8.57, "-0.1": 8.28, "+0.1": 8.72, "+0.2": 8.04}, "conductivity_over_the_bulk's_if_all_states_had_one_lifetime": 0.979}, "[10-10]": {"in_quanta_of_2e2_over_h_per_nm_of_width": 8.46, "per_area_of_the_cross_section_per_fOhm_m2": 0.501, "the_bulk's_per_fOhm_m2": 0.359, "over_the_bulk's": 1.4, "quanta_with_the_chemical_potential_shifted_by_eV": {"-0.2": 8.08, "-0.1": 8.13, "+0.1": 8.66, "+0.2": 7.91}, "conductivity_over_the_bulk's_if_all_states_had_one_lifetime": 0.956}}, "density_of_states_at_the_chemical_potential_per_eV_and_atom_of_the_conductor": 0.682, "the_bulk's_density_of_states": 0.339}}, "agreement_on_the_conductance_per_area": {"[11-20]": {"range_across_methods_as_percent_of_their_mean": 16, "it_is": "above the bulk's in every method"}, "[10-10]": {"range_across_methods_as_percent_of_their_mean": 12, "it_is": "above the bulk's in every method"}}, "inside_the_film": {"about": "In r²SCAN. The shares of the conductance along [11-20] weigh each state by its projections on the atoms' spheres, which favour d orbitals.", "layers": 6, "spacings_of_the_top_layers_in_the_bulk_and_here_A": [[2.185, 2.209], [2.185, 2.196], [2.185, 2.196]], "percent_of_the_conductance_by_layer_from_the_top": [["TaSi2", 27.8], ["TaSi2", 12.3], ["TaSi2", 9.9], ["TaSi2", 9.9], ["TaSi2", 12.3], ["TaSi2", 27.8]]}, "structure_in_r²SCAN": {"repeat_A": [[4.7827, 0.0, 0.0], [2.3914, 4.142, 0.0]], "currents'_directions": {"[11-20]": [1.0, 0.0, 0.0], "[10-10]": [0.866, -0.5, 0.0]}, "atoms_A": [["Si", 3.635, 4.874, 7.39], ["Si", 5.931, 3.41, 7.39], ["Ta", 3.587, 2.071, 7.56], ["Si", 7.172, 5.438, 9.645], ["Si", 2.393, 2.846, 9.645], ["Ta", 4.783, 4.142, 9.678], ["Si", 3.528, 3.474, 11.853], ["Si", 6.037, 4.81, 11.853], ["Ta", 1.196, 2.071, 11.849], ["Si", 3.528, 4.81, 14.047], ["Si", 6.037, 3.474, 14.047], ["Ta", 3.587, 2.071, 14.051], ["Si", 7.176, 5.438, 16.255], ["Si", 2.389, 2.846, 16.255], ["Ta", 4.783, 4.142, 16.222], ["Si", 3.635, 3.41, 18.51], ["Si", 5.931, 4.874, 18.51], ["Ta", 1.196, 2.071, 18.34]]}, "run_times": ["r²SCAN relaxation of a bulk crystal, in VASP, 2 runs (9 atoms): 101 to 241 s each on 16 vCPUs (AMD EPYC).", "r²SCAN bands of a bulk crystal, in VASP (9 atoms): 383 s on 32 vCPUs (Intel Xeon).", "PBEsol relaxation of a bulk crystal, in VASP, 2 runs (9 atoms): 39 to 92 s each on 16 vCPUs (AMD EPYC).", "PBEsol bands of a bulk crystal, in VASP (9 atoms): 187 s on 32 vCPUs (AMD EPYC).", "RPBE relaxation of a bulk crystal, in VASP, 2 runs (9 atoms): 45 to 143 s each on 16 vCPUs (AMD EPYC, Intel Xeon).", "RPBE bands of a bulk crystal, in VASP (9 atoms): 181 s on 32 vCPUs (AMD EPYC).", "PBEsol bands with spin–orbit coupling of a bulk crystal, in VASP (9 atoms): 596 s on 32 vCPUs (AMD EPYC).", "PBEsol relaxation of a film, in VASP, 2 runs (18 atoms): 399 to 487 s each on 16 vCPUs (AMD EPYC).", "r²SCAN relaxation of a film, in VASP (18 atoms): 1,178 s on 16 vCPUs (AMD EPYC).", "r²SCAN single point of a film, in VASP, 2 runs (18 atoms): 859 to 2,219 s each on 16 vCPUs (AMD EPYC).", "r²SCAN bands of a film, in VASP (18 atoms): 1,676 s on 16 vCPUs (AMD EPYC).", "r²SCAN single point of a bulk crystal, in VASP (9 atoms): 117 s on 16 vCPUs (AMD EPYC).", "PBEsol bands of a film, in VASP (18 atoms): 898 s on 16 vCPUs (Intel Xeon).", "PBEsol single point of a bulk crystal, in VASP (9 atoms): 55 s on 16 vCPUs (Intel Xeon).", "RPBE bands of a film, in VASP (18 atoms): 1,036 s on 16 vCPUs (Intel Xeon).", "RPBE single point of a bulk crystal, in VASP (9 atoms): 74 s on 16 vCPUs (Intel Xeon).", "PBEsol bands with spin–orbit coupling of a film, in VASP (18 atoms): 3,541 s on 16 vCPUs (Intel Xeon)."]}